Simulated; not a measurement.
{"formula": "La11Pd4Zn9", "space_group": "Cmmm", "property": "relaxed structure and formation energy", "method": {"name": "r²SCAN", "program": "dft", "known_error": "On alloys and other crystals with few anions or none in our tests, it missed measured formation enthalpies by 0.05 eV per atom and volumes by 1.5% on average. Its competing phases and elements may have used any of our builds. Put on one zero, their energies agreed within 0.13 meV per atom in nine of ten, but about one magnetic run in fifty ended in another state."}, "notes": ["A learned potential took the relaxation's first steps, and DFT finished it. No distortion of lower symmetry was looked for, except any that an order of spins or orbitals brings, so the crystal may be unstable against one.", "The hull is built from a list of measured and predicted phases of these elements, in the same method. Most of those were relaxed by a learned potential and then loosely by DFT, which in a few left the potential's cell as it was.", "In our tests the cohesive energies of 22 transition metals missed by 0.4 eV per atom on average, and a compound carries its elements' errors in proportion.", "The states at the Fermi level are averaged over about 0.1 eV.", "A label such as La1 counts that element's sites, in the structure's order.", "The formation energy is relative to double hcp La, fcc Pd (ferromagnetic in r²SCAN, unlike the real metal; the moments lower that metal by about 10 meV per Pd atom) and hcp Zn.", "Our list of phases has no other structure of this formula, so none was compared."], "values": {"formation_energy_eV_per_atom": -0.501, "energy_above_hull_meV_per_atom": 18, "cohesive_energy_eV_per_atom": 3.54, "band_gap_eV": 0.0, "states_at_fermi_level_per_eV_per_atom": 0.76, "unenhanced_sommerfeld_coefficient_mJ_per_K2_per_mol_of_atoms": 1.79, "density_g_per_cm3": 7.04, "volume_Å3_per_atom": 24.98, "magnetic_order": "none", "dimensions_of_bonding": 3, "is_polar": false, "nearest_neighbours_Å": {"Zn–Zn": 2.84, "Pd–Zn": 2.95, "La–Pd": 2.98, "La–Zn": 3.22}, "neighbours": {"La1": "8 Zn at 3.22 Å and 4 La (2 at 3.64 and 2 at 3.85 Å)", "La2 and La4": "4 Pd at 2.99 to 3.02 Å, 6 Zn at 3.30 to 3.49 Å and 6 La at 3.85 to 4.03 Å", "La3": "8 Zn (4 at 3.25 and 4 at 3.49 Å) and 5 La (2 at 3.34, 1 at 3.64 and 2 at 3.85 Å)", "La5": "2 Pd at 2.98 Å, 6 La (2 at 3.24 to 3.34 and 4 at 3.85 to 3.96 Å) and 6 Zn (2 at 3.25, 2 at 3.30 and 2 at 3.37 Å)", "Pd": "3 Zn (1 at 2.95, 1 at 2.96 and 1 at 3.14 Å) and 6 La (2 at 2.98, 2 at 2.99 and 2 at 3.02 Å)", "Zn1": "4 Pd at 3.14 Å and 8 La (4 at 3.38 and 4 at 3.49 Å)", "Zn2 and Zn3": "1 Zn at 2.84 to 3.14 Å, 1 Pd at 2.95 to 2.96 Å and 8 La at 3.22 to 3.49 Å"}, "shortest_distances_of_other_pairs_Å": {"Pd–Pd": 3.85}, "lowest_mixture_of_other_formulas": [{"formula": "LaZn", "space_group": "Pm-3m", "share_of_atoms": 0.417, "formation_energy_eV_per_atom": -0.329, "structure_is_from": "the Materials Project"}, {"formula": "LaPd", "space_group": "Cmcm", "share_of_atoms": 0.333, "formation_energy_eV_per_atom": -0.844, "structure_is_from": "the Materials Project"}, {"formula": "LaZn2", "space_group": "Imma", "share_of_atoms": 0.25, "formation_energy_eV_per_atom": -0.4, "structure_is_from": "the Materials Project"}], "energy_above_that_mixture_meV_per_atom": 18}, "structure": {"cell": {"a": 14.304, "b": 21.789, "c": 3.847}, "sites": [["La", "2a", 0, 0, 0], ["La", "4g", 0.2963, 0, 0], ["La", "4i", 0, 0.1673, 0], ["La", "4i", 0, 0.3722, 0], ["La", "8p", 0.2333, 0.1765, 0], ["Pd", "8q", 0.1554, 0.3981, 0.5], ["Zn", "2c", 0.5, 0, 0.5], ["Zn", "8q", 0.0992, 0.268, 0.5], ["Zn", "8q", 0.1428, 0.0721, 0.5]], "relaxed_in": "r²SCAN", "before_relaxation": {"source": "a calculated one from the Alexandria database", "space_group": "Cmmm", "cell": {"a": 14.372, "b": 21.826, "c": 3.871}, "sites": [["La", "2a", 0, 0, 0], ["La", "4g", 0.2956, 0, 0], ["La", "4i", 0, 0.1684, 0], ["La", "4i", 0, 0.3718, 0], ["La", "8p", 0.2344, 0.1759, 0], ["Pd", "8q", 0.1548, 0.3993, 0.5], ["Zn", "2c", 0.5, 0, 0.5], ["Zn", "8q", 0.1012, 0.2675, 0.5], ["Zn", "8q", 0.141, 0.0728, 0.5]]}}, "notes_on_the_results": {"notes": ["The relaxed crystal is itself among the listed phases, one from Alexandria.", "No lower state came from starting with parallel or opposed spins."]}, "run_times": {"relaxation_and_ground_state": ["The learned potential PET-MAD, first guess at the structure, which DFT may not use (24 atoms): 10 s on 4 vCPUs (AMD EPYC).", "r²SCAN single point, 2 runs (24 atoms): 40 s (56 k-points, light settings) and 56 s (24 k-points, spin-polarised) on 4 vCPUs.", "r²SCAN single point, 21 runs: from 18 s (24 atoms, 90 k-points, light settings) to 1.7 min (48 atoms, 45 k-points, spin-polarised, light settings) on 16 vCPUs (Intel Xeon), summing to 17 min.", "r²SCAN relaxation (24 atoms, 90 k-points, 5 steps): 39 s on 16 vCPUs (Intel Xeon).", "r²SCAN single point with band energies (24 atoms, 90 k-points, bands at 94 k-points): 78 s on 16 vCPUs (Intel Xeon).", "Together these used 5.1 vCPU-hours."]}}